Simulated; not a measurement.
{"formula": "Cs2KAu3As2", "space_group": "R-3m", "property": "effective masses", "method": {"name": "r²SCAN+rVV10 without spin–orbit coupling or phonons, as the bare bands' conductivity masses, averaged over each edge's carriers at 300 K", "program": "The DFT code and BoltzTraP2 26.3.1", "known_error": "In our tests against HSE06 with spin–orbit coupling, r²SCAN's mean masses were 8% off for the electrons of 12 semiconductors and 13% off for the holes of nine, which were mostly too light."}, "notes": ["A carrier's mass is the harmonic mean over directions.", "The distance to the next band is the least at one k-point, among the states within 0.1 eV of the edge.", "Spin–orbit coupling on its heavy atoms can change the masses markedly.", "Coordinates of k are in the reciprocal axes of the conventional cell.", "The remaining notes are on the crystal's structure and ground state.", "The gap in r²SCAN+rVV10 is typically 20 to 30% too narrow, by our tests."], "structure": {"cell": {"a": 6.469, "c": 20.896}, "sites": [["Cs", "6c", 0, 0, 0.4129], ["K", "3a", 0, 0, 0], ["Au", "9d", 0.5, 0, 0.5], ["As", "6c", 0, 0, 0.2457]], "relaxed_in": "r²SCAN+rVV10", "starting_structure": "a calculated one, made by putting other elements into a structure from the Materials Project or the Crystallography Open Database and relaxing it with the learned potential PET-OMat"}, "values": {"electron_mass_mₑ": 0.67, "electron_masses_by_direction_mₑ": {"in the ab plane": 0.51, "along c": 1.7}, "electron_density_of_states_mass_mₑ": 0.76, "effective_density_of_conduction_states_at_300_K_per_cm3": 1.7e+19, "conduction_bottom_at": "zone-boundary point k = (0, 0, 1.5)", "distance_to_the_next_conduction_band_eV": 0.33, "hole_mass_mₑ": 0.97, "hole_masses_by_direction_mₑ": {"in the ab plane": 1.2, "along c": 0.67}, "hole_density_of_states_mass_mₑ": 3.5, "effective_density_of_valence_states_at_300_K_per_cm3": 1.7e+20, "valence_top_at": "near k = (0.09, 0.45, 1)", "distance_to_the_next_valence_band_eV": 0.09}, "ground_state": {"method": "r²SCAN+rVV10", "program": "dft", "energy_above_hull_meV_per_atom": 61, "magnetic_order": "none"}, "run_times": {"this_property": ["r²SCAN+rVV10 single point with band energies, 3 runs (8 atoms, 50 k-points): from 8 s (bands at 1 k-point) to 12 s (bands at 32 k-points) on 4 vCPUs (Intel Xeon), summing to 30 s.", "r²SCAN+rVV10 single point with band energies, 4 runs (8 atoms, 50 k-points): from 9 s (bands at 193 k-points) to 21 s (bands at 320 k-points) on 16 vCPUs, summing to 61 s.", "BoltzTraP2, band interpolation and Boltzmann transport (8 atoms, 5 bands, 450 irreducible k-points): 10 s on 4 vCPUs (AMD EPYC).", "Together these used 19 vCPU-minutes."]}}